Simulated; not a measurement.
{"formula": "TiNb(PO4)3", "space_group": "R3c", "property": "infrared spectrum", "method": {"name": "r²SCAN, from the harmonic vibrations at Γ and the Born charges", "program": "dft", "known_error": "In our tests of r²SCAN on 200 measured infrared and Raman lines of 41 crystals, half of the frequencies were within 1.6% and nine in ten within 7%, soft ones worst, but no intensity was compared with a measurement."}, "notes": ["By symmetry, the optical modes are 16A1 + 33E, seen in both Raman and infrared spectra; and 17A2, seen in neither.", "Only a few kinds of bond are examined in naming a mode's motion, so it may also stretch others.", "The lines are at their harmonic, transverse frequencies. Stability away from Γ wasn't calculated. Intensities are areas, averaged over directions and for a mole of the formula as it's written. A relative one has the largest as 100, and is null where symmetry forbids the line. Brackets give the direction of the field that is absorbed. Only the main shares of the kinetic energy are given.", "The remaining notes are on the crystal's structure and ground state.", "In a wide-gap oxide of Ti, V, Nb, Ta, Mo or W, the gap in r²SCAN is typically 0 to 15% below the measured edge of absorption, by our tests."], "structure": {"cell": {"a": 8.625, "c": 22.028}, "sites": [["Ti", "6a", 0, 0, 0.0001], ["Nb", "6a", 0, 0, 0.2186], ["P", "18b", 0.0078, 0.2852, 0.1079], ["O", "18b", 0.0283, 0.2015, 0.7666], ["O", "18b", 0.0336, 0.1981, 0.0522], ["O", "18b", 0.1647, 0.4705, 0.8313], ["O", "18b", 0.1697, 0.4694, 0.1175]], "relaxed_in": "r²SCAN", "starting_structure": "a calculated one from the Materials Project"}, "values": {"infrared_active_lines": 49, "strongest_line_cm-1": 921, "its_intensity_km_per_mol": 5870, "total_intensity_km_per_mol": 30740, "highest_polar_longitudinal_frequency_cm-1": 1266, "lines": [{"frequency_cm-1": 40, "symmetry": "E (⊥ c)", "relative_intensity": 0, "raman_active": true, "kinetic_energy": "O 91%", "motion": "turns PO₄ groups"}, {"frequency_cm-1": 43, "symmetry": "A2", "relative_intensity": null, "raman_active": false, "kinetic_energy": "O 98%", "motion": "turns PO₄ groups"}, {"frequency_cm-1": 114, "symmetry": "E (⊥ c)", "relative_intensity": 0, "raman_active": true, "kinetic_energy": "O 88%", "motion": "turns PO₄ groups"}, {"frequency_cm-1": 129, "symmetry": "A1 (∥ c)", "relative_intensity": 0, "raman_active": true, "kinetic_energy": "O 77%", "motion": "turns PO₄ groups"}, {"frequency_cm-1": 135, "symmetry": "E (⊥ c)", "relative_intensity": 0, "raman_active": true, "kinetic_energy": "O 87%", "motion": "turns PO₄ groups"}, {"frequency_cm-1": 153, "symmetry": "E (⊥ c)", "relative_intensity": 0, "raman_active": true, "kinetic_energy": "O 61%, P 21%", "motion": "shifts PO₄ groups"}, {"frequency_cm-1": 155, "symmetry": "A2", "relative_intensity": null, "raman_active": false, "kinetic_energy": "O 31%, Nb 31%, P 26%"}, {"frequency_cm-1": 158, "symmetry": "A1 (∥ c)", "relative_intensity": 0, "raman_active": true, "kinetic_energy": "O 73%, P 19%", "motion": "shifts PO₄ groups"}, {"frequency_cm-1": 168, "symmetry": "A1 (∥ c)", "relative_intensity": 0, "raman_active": true, "kinetic_energy": "O 51%, P 21%"}, {"frequency_cm-1": 168, "symmetry": "E (⊥ c)", "relative_intensity": 0, "raman_active": true, "kinetic_energy": "Nb 46%, O 28%, P 21%"}, {"frequency_cm-1": 180, "symmetry": "A2", "relative_intensity": null, "raman_active": false, "kinetic_energy": "O 88%", "motion": "turns PO₄ groups"}, {"frequency_cm-1": 183, "symmetry": "A1 (∥ c)", "relative_intensity": 0, "raman_active": true, "kinetic_energy": "O 87%", "motion": "turns PO₄ groups"}, {"frequency_cm-1": 190, "symmetry": "E (⊥ c)", "relative_intensity": 0, "raman_active": true, "kinetic_energy": "O 44%, Ti 27%, P 21%"}, {"frequency_cm-1": 210, "symmetry": "A2", "relative_intensity": null, "raman_active": false, "kinetic_energy": "O 80%"}, {"frequency_cm-1": 212, "symmetry": "E (⊥ c)", "relative_intensity": 0, "raman_active": true, "kinetic_energy": "O 86%", "motion": "turns PO₄ groups"}, {"frequency_cm-1": 232, "symmetry": "E (⊥ c)", "relative_intensity": 0, "raman_active": true, "kinetic_energy": "O 86%", "motion": "turns PO₄ groups"}, {"frequency_cm-1": 267, "symmetry": "E (⊥ c)", "relative_intensity": 0, "raman_active": true, "kinetic_energy": "O 69%, Nb 16%"}, {"frequency_cm-1": 271, "symmetry": "E (⊥ c)", "relative_intensity": 2, "raman_active": true, "kinetic_energy": "O 88%", "motion": "turns PO₄ groups"}, {"frequency_cm-1": 272, "symmetry": "A2", "relative_intensity": null, "raman_active": false, "kinetic_energy": "O 66%, Nb 27%"}, {"frequency_cm-1": 280, "symmetry": "A1 (∥ c)", "relative_intensity": 19, "raman_active": true, "kinetic_energy": "O 67%, Nb 17%"}, {"frequency_cm-1": 285, "symmetry": "E (⊥ c)", "relative_intensity": 3, "raman_active": true, "kinetic_energy": "O 79%"}, {"frequency_cm-1": 288, "symmetry": "A2", "relative_intensity": null, "raman_active": false, "kinetic_energy": "O 67%, Ti 23%"}, {"frequency_cm-1": 308, "symmetry": "E (⊥ c)", "relative_intensity": 4, "raman_active": true, "kinetic_energy": "O 88%"}, {"frequency_cm-1": 308, "symmetry": "A1 (∥ c)", "relative_intensity": 3, "raman_active": true, "kinetic_energy": "O 70%, Ti 24%"}, {"frequency_cm-1": 316, "symmetry": "E (⊥ c)", "relative_intensity": 77, "raman_active": true, "kinetic_energy": "O 60%, Nb 21%, Ti 18%"}, {"frequency_cm-1": 321, "symmetry": "A1 (∥ c)", "relative_intensity": 29, "raman_active": true, "kinetic_energy": "O 85%"}, {"frequency_cm-1": 325, "symmetry": "A2", "relative_intensity": null, "raman_active": false, "kinetic_energy": "O 57%, Ti 25%"}, {"frequency_cm-1": 329, "symmetry": "E (⊥ c)", "relative_intensity": 27, "raman_active": true, "kinetic_energy": "Ti 48%, O 42%"}, {"frequency_cm-1": 357, "symmetry": "E (⊥ c)", "relative_intensity": 0, "raman_active": true, "kinetic_energy": "O 80%"}, {"frequency_cm-1": 372, "symmetry": "E (⊥ c)", "relative_intensity": 0, "raman_active": true, "kinetic_energy": "O 95%", "motion": "bends PO₄ groups"}, {"frequency_cm-1": 378, "symmetry": "A2", "relative_intensity": null, "raman_active": false, "kinetic_energy": "O 84%", "motion": "shifts PO₄ groups"}, {"frequency_cm-1": 411, "symmetry": "E (⊥ c)", "relative_intensity": 0, "raman_active": true, "kinetic_energy": "O 95%", "motion": "bends PO₄ groups"}, {"frequency_cm-1": 414, "symmetry": "A1 (∥ c)", "relative_intensity": 0, "raman_active": true, "kinetic_energy": "O 95%", "motion": "bends PO₄ groups"}, {"frequency_cm-1": 420, "symmetry": "E (⊥ c)", "relative_intensity": 0, "raman_active": true, "kinetic_energy": "O 88%", "motion": "bends PO₄ groups"}, {"frequency_cm-1": 436, "symmetry": "A1 (∥ c)", "relative_intensity": 0, "raman_active": true, "kinetic_energy": "O 98%", "motion": "bends PO₄ groups"}, {"frequency_cm-1": 443, "symmetry": "A2", "relative_intensity": null, "raman_active": false, "kinetic_energy": "O 95%", "motion": "bends PO₄ groups"}, {"frequency_cm-1": 443, "symmetry": "E (⊥ c)", "relative_intensity": 0, "raman_active": true, "kinetic_energy": "O 90%", "motion": "bends PO₄ groups"}, {"frequency_cm-1": 466, "symmetry": "A2", "relative_intensity": null, "raman_active": false, "kinetic_energy": "O 65%, Ti 21%"}, {"frequency_cm-1": 542, "symmetry": "E (⊥ c)", "relative_intensity": 0, "raman_active": true, "kinetic_energy": "O 55%, P 43%", "motion": "bends PO₄ groups"}, {"frequency_cm-1": 561, "symmetry": "E (⊥ c)", "relative_intensity": 0, "raman_active": true, "kinetic_energy": "P 52%, O 46%", "motion": "bends PO₄ groups"}, {"frequency_cm-1": 561, "symmetry": "A2", "relative_intensity": null, "raman_active": false, "kinetic_energy": "O 57%, P 43%", "motion": "bends PO₄ groups"}, {"frequency_cm-1": 565, "symmetry": "A1 (∥ c)", "relative_intensity": 1, "raman_active": true, "kinetic_energy": "O 46%, P 40%", "motion": "bends PO₄ groups"}, {"frequency_cm-1": 583, "symmetry": "E (⊥ c)", "relative_intensity": 0, "raman_active": true, "kinetic_energy": "O 53%, P 35%", "motion": "bends PO₄ groups"}, {"frequency_cm-1": 585, "symmetry": "A2", "relative_intensity": null, "raman_active": false, "kinetic_energy": "O 51%, P 48%", "motion": "bends PO₄ groups"}, {"frequency_cm-1": 601, "symmetry": "E (⊥ c)", "relative_intensity": 0, "raman_active": true, "kinetic_energy": "O 54%, P 34%", "motion": "bends PO₄ groups"}, {"frequency_cm-1": 606, "symmetry": "A1 (∥ c)", "relative_intensity": 0, "raman_active": true, "kinetic_energy": "O 55%, P 31%", "motion": "bends PO₄ groups"}, {"frequency_cm-1": 624, "symmetry": "A1 (∥ c)", "relative_intensity": 5, "raman_active": true, "kinetic_energy": "O 58%, P 42%", "motion": "bends PO₄ groups"}, {"frequency_cm-1": 630, "symmetry": "E (⊥ c)", "relative_intensity": 0, "raman_active": true, "kinetic_energy": "O 60%, P 35%", "motion": "bends PO₄ groups"}, {"frequency_cm-1": 657, "symmetry": "E (⊥ c)", "relative_intensity": 0, "raman_active": true, "kinetic_energy": "O 63%, P 28%", "motion": "bends PO₄ groups"}, {"frequency_cm-1": 664, "symmetry": "A2", "relative_intensity": null, "raman_active": false, "kinetic_energy": "O 65%, P 25%", "motion": "bends PO₄ groups"}, {"frequency_cm-1": 921, "symmetry": "E (⊥ c)", "relative_intensity": 100, "raman_active": true, "kinetic_energy": "O 64%, P 35%", "motion": "stretches P–O antisymmetrically"}, {"frequency_cm-1": 933, "symmetry": "E (⊥ c)", "relative_intensity": 18, "raman_active": true, "kinetic_energy": "O 71%, P 29%", "motion": "stretches P–O antisymmetrically"}, {"frequency_cm-1": 934, "symmetry": "A1 (∥ c)", "relative_intensity": 53, "raman_active": true, "kinetic_energy": "O 64%, P 35%", "motion": "stretches P–O antisymmetrically"}, {"frequency_cm-1": 991, "symmetry": "E (⊥ c)", "relative_intensity": 48, "raman_active": true, "kinetic_energy": "O 68%, P 32%", "motion": "stretches P–O antisymmetrically"}, {"frequency_cm-1": 998, "symmetry": "A2", "relative_intensity": null, "raman_active": false, "kinetic_energy": "O 64%, P 35%", "motion": "stretches P–O antisymmetrically"}, {"frequency_cm-1": 1006, "symmetry": "E (⊥ c)", "relative_intensity": 7, "raman_active": true, "kinetic_energy": "O 63%, P 37%", "motion": "stretches P–O antisymmetrically"}, {"frequency_cm-1": 1052, "symmetry": "E (⊥ c)", "relative_intensity": 0, "raman_active": true, "kinetic_energy": "O 63%, P 37%", "motion": "stretches P–O antisymmetrically"}, {"frequency_cm-1": 1054, "symmetry": "E (⊥ c)", "relative_intensity": 68, "raman_active": true, "kinetic_energy": "O 60%, P 39%", "motion": "stretches P–O antisymmetrically"}, {"frequency_cm-1": 1059, "symmetry": "A1 (∥ c)", "relative_intensity": 43, "raman_active": true, "kinetic_energy": "O 58%, P 41%", "motion": "stretches P–O antisymmetrically"}, {"frequency_cm-1": 1087, "symmetry": "E (⊥ c)", "relative_intensity": 4, "raman_active": true, "kinetic_energy": "O 97%", "motion": "stretches P–O symmetrically"}, {"frequency_cm-1": 1094, "symmetry": "A2", "relative_intensity": null, "raman_active": false, "kinetic_energy": "O 95%", "motion": "stretches P–O symmetrically"}, {"frequency_cm-1": 1095, "symmetry": "E (⊥ c)", "relative_intensity": 0, "raman_active": true, "kinetic_energy": "O 92%", "motion": "stretches P–O"}, {"frequency_cm-1": 1117, "symmetry": "A1 (∥ c)", "relative_intensity": 0, "raman_active": true, "kinetic_energy": "O 100%", "motion": "stretches P–O symmetrically"}, {"frequency_cm-1": 1209, "symmetry": "A2", "relative_intensity": null, "raman_active": false, "kinetic_energy": "O 71%, P 29%", "motion": "stretches P–O antisymmetrically"}, {"frequency_cm-1": 1231, "symmetry": "A1 (∥ c)", "relative_intensity": 6, "raman_active": true, "kinetic_energy": "O 71%, P 29%", "motion": "stretches P–O antisymmetrically"}, {"frequency_cm-1": 1277, "symmetry": "A2", "relative_intensity": null, "raman_active": false, "kinetic_energy": "O 66%, P 34%", "motion": "stretches P–O antisymmetrically"}]}, "ground_state": {"method": "r²SCAN", "program": "dft", "energy_above_hull_meV_per_atom": 0, "magnetic_order": "none"}, "notes_on_the_results": {"notes": ["The Born charges, as means over directions and each element's atoms, are 6.19 for Ti, 7.14 for Nb, 5.05 for P and −2.37 for O. A line's dipole needn't follow from the mean Born charges, since their principal values run from 3.67 to 5.93 for P and from −5.41 to −0.98 for O."]}, "run_times": {"this_property": ["r²SCAN DFPT Γ-point phonons, permittivity and Born charges with their ground state (34 atoms, 25 k-points, further k-points of its own for the field's response): 72 s on 16 vCPUs (AMD EPYC)."]}}